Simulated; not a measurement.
{"formula": "KTeOF3", "space_group": "P4_2/n", "property": "orbital make-up of the electronic states", "method": {"name": "r²SCAN, with Löwdin's projections of the states", "program": "our DFT code", "known_error": "In our tests on 61 crystals, our DFT code and VASP agreed within 0.05 eV on a centre and 1 point on a share nine times in ten, but another choice of orbitals often changes a share by 10 to 60% of itself, and typically moves a centre by 0.1 eV, or by 0.3 for an early metal's d and 0.7 for a metal's p."}, "notes": ["Our DFT code projects the states on free atoms' orbitals, made orthogonal by Löwdin's method, and our own script averages over energy, so counts and shares are approximate.", "A shell's centre is the mean energy of the middle 80% of its filled states, over all its element's atoms, and its marks are the means around their 10% and 90% points. Its count includes its share of the bonds, so a formally empty shell has one too.", "What a shell has below the lowest energy that is counted, as in the 2s bands of N, O and F, is left out, so its count can be short.", "Energies are from the valence-band top, and states are counted down to −12 eV, or −17 for K 3p and Te 5s. A shell may have gaps between its marks, so its centre is a mean and needn't be a level. Weight in a distant band can pull a mark far out, and the centre too.", "The shares of the highest filled and the lowest empty state are means over any states that are degenerate with them. Those within 0.3 eV can differ, since a flatter band nearby can outweigh that state.", "The rest of the states lies in shells that aren't named, such as most elements' outer s, or in no orbital, as between the atoms. Most metals' empty p shells aren't projected on, so their neighbours' counts and shares take in part of that weight.", "These states are calculated without spin–orbit coupling, which would split Te 5p.", "The remaining notes are on the crystal's structure and ground state.", "The gap of a halide in r²SCAN is typically 25 to 35% too narrow, by our tests."], "structure": {"origin_choice": 2, "cell": {"a": 10.078, "c": 7.896}, "sites": [["K", "2a", 0.25, 0.25, 0.25], ["K", "2b", 0.25, 0.25, 0.75], ["K", "4c", 0, 0, 0], ["Te", "8g", 0.0939, 0.6192, 0.0397], ["O", "8g", 0.004, 0.0304, 0.6506], ["F", "8g", 0.0105, 0.2356, 0.3918], ["F", "8g", 0.0692, 0.256, 0.9887], ["F", "8g", 0.1055, 0.6888, 0.2796]], "relaxed_in": "r²SCAN", "starting_structure": "a measured one from the Crystallography Open Database"}, "values": {"filled_shells": {"K 3p": {"electrons_per_atom": 6.0, "centre_eV": -10.86, "lower_mark_eV": -11.2, "upper_mark_eV": -10.6}, "Te 5s": {"electrons_per_atom": 1.5, "centre_eV": -7.82, "lower_mark_eV": -10.9, "upper_mark_eV": -0.3}, "Te 5p": {"electrons_per_atom": 1.7, "centre_eV": -4.2, "lower_mark_eV": -5.8, "upper_mark_eV": -0.4}, "O 2p": {"electrons_per_atom": 5.0, "centre_eV": -2.33, "lower_mark_eV": -6.1, "upper_mark_eV": -0.7}, "F 2p": {"electrons_per_atom": 5.7, "centre_eV": -3.13, "lower_mark_eV": -5.3, "upper_mark_eV": -1.8}}, "shares_within_0.3_eV_of_the_valence_band_top_percent": {"F 2p": 36, "O 2p": 27, "Te 5p": 19, "Te 5s": 16, "the rest": 2}, "shares_within_0.3_eV_of_the_conduction_band_bottom_percent": {"Te 5p": 62, "F 2p": 15, "Te 5s": 3, "O 2p": 2, "the rest": 18}, "shares_of_the_highest_filled_state_percent": {"F 2p": 34, "O 2p": 27, "Te 5p": 20, "Te 5s": 17, "the rest": 2}, "shares_of_the_lowest_empty_state_percent": {"Te 5p": 64, "F 2p": 15, "Te 5s": 4, "O 2p": 2, "the rest": 15}}, "ground_state": {"method": "r²SCAN", "program": "our DFT code", "energy_above_hull_meV_per_atom": 0, "magnetic_order": "none"}, "notes_on_the_results": {"notes": ["The highest energy at which K 3p holds most of the states is −10.59 eV, with no empty range between that and the next filled states."]}, "run_times": {"this_property": ["Our DFT code, r²SCAN single point with density of states (48 atoms, 36 k-points, 252-point k-mesh for the density of states): 1.7 min on 16 vCPUs (AMD EPYC)."]}}